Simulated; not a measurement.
{"formula": "DyBi2O4I", "space_group": "P4/mmm", "property": "point defect", "of": {"defect": "interstitial H"}, "method": {"name": "HSE06 supercell at one k-point, with the atoms held where r²SCAN left them after a search in PBEsol, and corrected for its size", "program": "VASP 6.6.1, with our DFT code for the band gap and the permittivities, and pydefect 0.10.1 for the correction", "known_error": "Hydrogen's levels were 0.09 eV from measured ones on average in eight semiconductors."}, "notes": ["Charges from +1 to −1 were calculated, in a supercell of 64 atoms whose images lie 11.1 Å apart. There, at one mean-value k-point, away from Γ, VASP relaxed ten defect structures with PBEsol, and then, with r²SCAN, the best at each charge that the defect held. A relaxation stops, often at its first step in the second functional, once it is predicted to gain under 4 meV more in the first or 8 meV in the second, and that gain is counted. One that runs out of steps may have up to 50 meV left. The size correction (after Kumagai and Oba) uses a static permittivity of 18 to 29 by axis.", "Only its likeliest places were calculated, so a lower one may have been missed. Only the nearest neighbours are listed, so longer bonds may be left out.", "A shallow level's depth isn't the hybrid's own, since the model takes its mass and permittivity from the study in r²SCAN.", "The remaining notes are on the crystal's structure and ground state.", "Dy is calculated as trivalent, with its 4f electrons held in the core, so their moment and levels are left out. Its PAW file is pslibrary's, regenerated with an added f projector that was set by agreement with VASP.", "The gap in r²SCAN is typically 20 to 30% too narrow, by our tests.", "With spin–orbit coupling a gap in r²SCAN is usually too narrow, so it needn't be nearer the real one than the gap without.", "The ground state's values with spin–orbit coupling are our DFT code's without it, plus the changes that VASP finds in r²SCAN, since our DFT code can't add it with our PAW files that hold 4f electrons in the core."], "caution": "The crystal's structure or ground state is in some doubt; see the notes after the results.", "values": {"host_band_gap_eV": 2.17, "stable_charges": [1, 0], "transition_levels": [{"charges": "+1/0", "above_valence_band_eV": 2.17, "below_conduction_band_eV": 0.0, "kind": "shallow donor"}]}, "structure": {"cell": {"a": 3.907, "c": 9.677}, "sites": [["Dy", "1a", 0, 0, 0], ["Bi", "2h", 0.5, 0.5, 0.2543], ["O", "4i", 0, 0.5, 0.1414], ["I", "1b", 0, 0, 0.5]], "relaxed_in": "r²SCAN", "starting_structure": "a measured one from the Crystallography Open Database"}, "ground_state": {"method": "r²SCAN", "program": "our DFT code", "energy_above_hull_meV_per_atom": 0, "magnetic_order_without_4f_moments": "none"}, "notes_on_the_results": {"notes": ["VASP then ran HSE06 on three of the defect's structures and on the perfect cell, with the atoms held. Those are the states that were stable in r²SCAN or might become so, and the hybrid hasn't tested any other charge. The valence-band top is the perfect cell's highest level, moved by r²SCAN's step from its k-point to the true top, and the gap of 2.2 eV is HSE06's by our DFT code. These values leave out spin–orbit coupling, which narrows the ground state's gap by 0.36 eV. The 4f electrons of Dy are held in the core, so any band edge, level or trapping that they would bring is left out.", "As the Fermi level rises through the gap, the defect's charge goes from +1 to 0. (+1/0) is shallow: no deeper state of its electron was found, and a hydrogen-like model with a calculated band mass of 0.24 free-electron masses binds it by under 0.01 eV. No negative state was found to be stable in the gap (though the crossing (+1/−1) lies only 0.06 eV inside the conduction band).", "Counting from the valence-band top, the study from r²SCAN's energies, in the same gap, has (+1/−1) at 2.16 eV.", "At a charge of +1, it has 1 O at 0.99 Å.", "The remaining notes are on the crystal's structure and ground state.", "The ground state's band edges weren't searched for again with spin–orbit coupling, so its gap with that may be too wide."]}, "run_times": {"this_property": ["Our DFT code, r²SCAN single point, 2 runs (8 atoms): 6 s (64 k-points) and 8 s (256 k-points) on 4 vCPUs (AMD EPYC).", "Our DFT code, HSE06 single point with band energies (8 atoms, 64 k-points, bands at 1 k-point): 21 s on 16 vCPUs (AMD EPYC).", "Our DFT code, r²SCAN single point with band energies (8 atoms, 128 k-points, bands at 4 k-points): 7 s on 4 vCPUs (AMD EPYC).", "Our DFT code, r²SCAN DFPT Γ-point phonons, permittivity and Born charges with their ground state (8 atoms, 100 k-points, 400-point k-mesh for the field's response in a reduced basis, 864-point k-mesh for the sum of the electric susceptibility): 1.9 min on 16 vCPUs (AMD EPYC).", "pydefect, finite-size charge corrections, 12 runs: 2 to 3 s each on 4 vCPUs, summing to 28 s.", "Its runs, timed or not, include those on the perfect crystal, and the semilocal search for the defect's structures."]}}